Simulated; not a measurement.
{"formula": "RbNa2Np2O7", "space_group": "I4/mmm", "property": "magnetic ground state among collinear orders", "method": {"name": "r²SCAN", "program": "dft", "known_error": "On compounds of Ce, Yb and the actinides in our tests, it told rightly whether a magnet has a net moment or is an antiferromagnet in 29 of 41, and gave moments to 30 of 43 that have no magnetic order."}, "notes": ["The moments are spins alone, and a site's is that within a sphere whose radius is about 0.4 of its atom's shortest bond.", "A label such as O1 counts that element's sites, in the structure's order.", "The values with spin–orbit coupling rest on a further run, with no atom moved and the spins started along c. All the others leave it out. A small change in an actinide's spin doesn't show that the coupling matters little.", "A partly filled 5f shell has several states in r²SCAN, and a calculation can end in one that is up to 0.1 eV per atom above the lowest, with another gap and another ranking of the magnetic orders.", "The moments on neptunium are the spins alone, without the orbital moment, which opposes the spin and is usually as large or larger. The real moments on neptunium, and their order, may be quite different, or they may vanish.", "r²SCAN puts the filled 5f levels of neptunium too high and the empty ones too low, so the real gap may be much wider than r²SCAN's, as it was by 1.5 to 2 eV in our tests of three dioxides.", "The ground state's two gaps alone don't show whether spin–orbit coupling has inverted the bands.", "With spin–orbit coupling a gap in r²SCAN is usually too narrow, unless the bands are inverted, so it needn't be nearer the real one than the gap without."], "caution": "Some of these results are doubtful; see the notes after them.", "values": {"magnetic_order": "ferrimagnetic", "kind_of_order_is_decided_in_this_method": true, "net_moment_μB_per_formula_unit": 1.0, "magnetisation_T": 0.064, "site_moments_μB": {"Np": [1.72, -0.97], "O1": -0.04, "O2": [0.05, -0.09]}, "with_spin_orbit": {"sizes_of_spin_moments_μB": {"Np": {"from": 0.89, "to": 1.52}}, "net_spin_moment_μB_per_formula_unit": 0.85}, "without_it_on_the_same_k_points": {"sizes_of_spin_moments_μB": {"Np": {"from": 0.97, "to": 1.72}}, "net_spin_moment_μB_per_formula_unit": 1.0}, "list_of_orders_from_another_structure_or_filling": [{"order": "spins opposed in all of the Np–Np pairs at 4.26 Å, half at 4.30 Å and half at 6.22 Å", "energy_meV_per_magnetic_atom": -37}, {"order": "spins opposed in none of the Np–Np pairs at 4.26 Å, half at 4.30 Å and half at 6.22 Å", "energy_meV_per_magnetic_atom": -27}, {"order": "spins opposed in all of the Np–Np pairs at 4.26 Å, none at 4.30 Å and none at 6.22 Å", "energy_meV_per_magnetic_atom": -10.7}, {"order": "spins opposed in all of the Np–Np pairs at 4.26 Å, none at 4.30 Å and all at 6.22 Å", "energy_meV_per_magnetic_atom": -10.4}, {"order": "the ground state's order (spins opposed in all of the Np–Np pairs at 4.26 Å, all at 4.30 Å and half at 6.22 Å)", "energy_meV_per_magnetic_atom": -9.4}, {"order": "parallel spins", "energy_meV_per_magnetic_atom": 0}]}, "structure": {"cell": {"a": 4.316, "c": 19.406}, "sites": [["Rb", "2a", 0, 0, 0], ["Na", "4d", 0, 0.5, 0.25], ["Np", "4e", 0, 0, 0.3897], ["O", "2b", 0, 0, 0.5], ["O", "4e", 0, 0, 0.2889], ["O", "8g", 0, 0.5, 0.1104]], "relaxed_in": "r²SCAN", "starting_structure": "a calculated one from the Alexandria database"}, "ground_state": {"method": "r²SCAN", "program": "dft", "energy_above_hull_meV_per_atom": 58}, "notes_on_the_results": {"notes": ["By their coarse meshes of k-points, the list's energies can be several meV off.", "The runs in the list of orders had another structure, spin state or filling of the orbitals than the ground state, so their energies don't measure the coupling of its spins.", "Spins are opposed in all of the Np–Np pairs at 4.28 Å and in all at 4.32 Å. The pairs that O bridges at over 140° are Np–O–Np at 4.28 Å (180°) and 4.32 Å (180°), all opposed.", "This is the lowest state found from 13 collinear starts. The list's distances and energies, per Np, are from rougher runs with fewer k-points, on the structure to which parallel spins first relaxed. With the two compared states relaxed and with the full k-points, this state lies 18.5 meV per Np below parallel spins. The order that is lowest in the list ends 52 meV per Np above this one. The list leaves out further states, from 0.0 up. In the list, the states at −37, −27, −10.7, −10.4 and 0 are metals.", "Parallel spins gain 70 meV per Np on leaving the crystal's symmetry, under which the electrons share a degenerate level's orbitals equally. That comes from filling some of those orbitals rather than others, together with the distortion, and mostly from the filling if the atoms hardly move. The comparison of the orders allows for it.", "Spin–orbit coupling, which the search of orders leaves out, splits an f shell's levels by itself, so the real crystal may gain nothing by distorting.", "In its magnetic order, a distortion shifts atoms by up to 0.10 Å, which is averaged out in the structure that is given. Before that averaging, half of Np has 6 O (1 at 1.93, 1 at 2.03 and 4 at 2.25 Å) and half has 6 O (1 at 1.98, 4 at 2.07 and 1 at 2.25 Å)."]}}